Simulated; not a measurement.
{"formula": "LuPdAs", "space_group": "P-62m", "property": "Seebeck coefficient against doping and temperature", "of": {"carriers": "electrons"}, "method": {"name": "Boltzmann equation at a constant relaxation time, on HSE06's bands with spin–orbit coupling, as our own script fitted them to its levels and r²SCAN's", "program": "The DFT code and BoltzTraP2 26.3.1", "known_error": "In our tests on five undoped semimetals at 300 K, it had the wrong sign in two, and missed the measured coefficients by 8 to 79 μV/K, while it gave another, Fe₂VAl, a false gap of about 1 eV. In later tests with the DFT code on ScAs and WSi₂, whose bands overlap by over 1 eV, it had the right signs, and missed their small coefficients by up to 7 μV/K. Our only test on a doped crystal whose bands overlap by over 0.1 eV in r²SCAN was Cu₃SbSe₄, which is really a semiconductor, and there it missed measured coefficients by up to 370 μV/K."}, "notes": ["BoltzTraP2 interpolated the bands from 497 k-points that symmetry leaves distinct, and misses further points near the edges by about 2 meV.", "Each mass is that of one parabolic band with as many electrons and the same conductivity or Seebeck coefficient. Those are of the electrons alone, and count the undoped crystal's own among them.", "The values without an axis are for grains of all orientations side by side.", "While one sign of carrier conducts, the coefficient depends on how the relaxation time changes with energy, and not on its length. The second set of values has scattering in proportion to the density of states, which in doped crystals missed measurements by more, nearly always falling short, and sometimes had the wrong sign. Among undoped semimetals it had the measured sign in CoSi, NbP, NbAs, TaAs and ScAs, but on r²SCAN's bands not in Fe₂VAl.", "Doping only moves the Fermi level in the static crystal's bands, which is crude at 10²¹ per cm³. Phonon drag and polarons are left out, and whether the crystal can be so doped or so heated isn't calculated."], "caution": "Some of these results are doubtful; see the notes after them.", "structure": {"cell": {"a": 6.979, "c": 3.921}, "sites": [["Lu", "3f", 0.4028, 0, 0], ["Pd", "3g", 0.7333, 0, 0.5], ["As", "1a", 0, 0, 0], ["As", "2d", "1/3", "2/3", 0.5]], "relaxed_in": "r²SCAN", "starting_structure": "a calculated one from the Open Quantum Materials Database"}, "values": {"net_doping_per_cm3": [1e+18, 1e+19, 1e+20, 1e+21], "seebeck_coefficient_microvolt_per_K": {"300 K": [-6, -6, -9, -25], "600 K": [-1, -2, -9, -44], "900 K": [0, -1, -8, -51]}, "seebeck_coefficient_with_scattering_by_density_of_states_microvolt_per_K": {"300 K": [1, 2, 2, -8], "600 K": [3, 3, 0, -16], "900 K": [18, 18, 13, -19]}, "seebeck_coefficient_by_axis_microvolt_per_K": {"a": {"300 K": [-16, -16, -18, -7], "600 K": [-11, -12, -18, -26], "900 K": [-8, -9, -14, -37]}, "c": {"300 K": [0, 0, -2, -37], "600 K": [6, 5, -3, -55], "900 K": [6, 5, -4, -60]}}, "conductivity_over_relaxation_time_1e18_per_ohm_m_s": {"300 K": [39, 39, 40, 60], "600 K": [43, 43, 44, 62], "900 K": [49, 49, 49, 65]}, "conductivity_over_relaxation_time_by_axis_1e18_per_ohm_m_s": {"a": {"300 K": [24, 24, 25, 37], "600 K": [26, 26, 27, 37], "900 K": [29, 29, 29, 37]}, "c": {"300 K": [71, 71, 71, 110], "600 K": [77, 77, 77, 110], "900 K": [89, 89, 89, 120]}}, "undoped_seebeck_coefficient_microvolt_per_K": {"300 K": -6, "600 K": -1, "900 K": 0}, "undoped_seebeck_coefficient_with_scattering_by_density_of_states_microvolt_per_K": {"300 K": 1, "600 K": 3, "900 K": 19}, "undoped_seebeck_coefficient_by_axis_microvolt_per_K": {"a": {"300 K": -16, "600 K": -11, "900 K": -8}, "c": {"300 K": 1, "600 K": 6, "900 K": 6}}, "undoped_conductivity_over_relaxation_time_1e18_per_ohm_m_s": {"300 K": 39, "600 K": 43, "900 K": 49}, "undoped_conductivity_over_relaxation_time_by_axis_1e18_per_ohm_m_s": {"a": {"300 K": 24, "600 K": 26, "900 K": 29}, "c": {"300 K": 71, "600 K": 77, "900 K": 89}}, "undoped_carriers_of_each_sign_per_cm3": {"300 K": 1.5e+20, "600 K": 2.1e+20, "900 K": 3e+20}, "fermi_level_above_the_conduction_band_bottom_eV": {"300 K": [0.08, 0.09, 0.11, 0.28], "600 K": [0.08, 0.09, 0.1, 0.27], "900 K": [0.08, 0.08, 0.1, 0.26]}, "conductivity_mass_in_electron_masses": {"300 K": [0.28, 0.28, 0.3, 0.47], "600 K": [0.34, 0.35, 0.36, 0.48], "900 K": [0.4, 0.4, 0.41, 0.51]}, "seebeck_mass_in_electron_masses": {"300 K": [1.0, 1.0, 1.0, 0.93], "600 K": [1.0, 1.0, 1.0, 1.0], "900 K": [1.0, 1.0, 1.0, 1.0]}, "highest_power_factor_over_relaxation_time_1e10_W_per_m_K2_s": {"300 K": 3.7, "600 K": 12, "900 K": 17}, "doping_at_that_power_factor_per_cm3": {"300 K": 1e+21, "600 K": 1e+21, "900 K": 1e+21}, "seebeck_coefficient_at_that_power_factor_microvolt_per_K": {"300 K": -25, "600 K": -44, "900 K": -51}, "overlap_of_these_bands_eV": 0.23}, "ground_state": {"method": "r²SCAN", "program": "dft", "energy_above_hull_meV_per_atom": 27, "magnetic_order": "none"}, "notes_on_the_results": {"notes": ["The bands are r²SCAN's, corrected by a fit to HSE06's own levels at 51 k-points. Near the edges the fit misses a point that is left out of it by about 14 meV, on average.", "The bands have an overlap of 0.23 eV, against an overlap of 0.23 eV in r²SCAN with spin–orbit coupling. A narrow gap or an overlap can change much with the method, and these results with it.", "Within 0.3 eV of their bottom, the conduction bands have minima at a point near k = (0.23, 0.2, 0) (6 valleys) and at a point near k = (0.1, 0.03, 0.11) (2 valleys, 0.29 eV higher). Here k is in the reciprocal axes of the conventional cell. Valleys with a barrier of under 15 meV between them count as one.", "If the real crystal has a gap, even HSE06 may leave it too narrow or closed, since the structure was relaxed without one, which can move the bonds that set it.", "The undoped crystal's own electrons and holes change the coefficient by 10 μV/K or more up to 10²⁰ per cm³ at 300 K, up to 10²¹ at 600 K and up to 10²¹ at 900 K, and the second set's often at heavier doping and lower temperature too. Those values hang on the overlap, and on giving electrons and holes the same relaxation time.", "The undoped values hang on the overlap, and the coefficient above all on the assumption that electrons and holes have the same relaxation time. At 300 and 600 K the two sets disagree even in its sign, so the bands alone don't settle it.", "The highest power factor is sought among the dopings of 10¹⁷ to 10²¹ per cm³ that give the coefficient the carriers' own sign, and leave the Fermi level within 0.5 eV of the overlap. At 300, 600 and 900 K it is still rising at one of those limits. At 300, 600 and 900 K its coefficient is under 100 μV/K in size, so the carriers' own conduction of heat would leave a poor thermoelectric.", "The remaining notes are on the crystal's structure and ground state.", "Another structure of this formula, one built by analogy with a form of TmPdAs, in space group Pnma, lies 12 meV per atom below the crystal."]}, "run_times": {"this_property": ["r²SCAN+SOC single point with band energies, 12 runs (9 atoms, 396 k-points): from 26 s (bands at 75 k-points) to 85 s (bands at 30 k-points) on 16 vCPUs, summing to 11 min.", "Gaussian-process model of a hybrid's correction to the bands, 4 runs: 3 to 4 s each on 4 vCPUs (AMD EPYC), summing to 13 s.", "HSE06+SOC single point with band energies, 7 runs (9 atoms, 45 k-points, bands at 6 k-points, light settings): 4.0 to 4.7 min each on 32 vCPUs (Intel Xeon), summing to 31 min.", "BoltzTraP2, band interpolation and Boltzmann transport (9 atoms, 16 bands, 497 irreducible k-points): 39 s on 4 vCPUs (AMD EPYC).", "BoltzTraP2, band interpolation and search for valleys (9 atoms, 16 bands, 497 irreducible k-points): 27 s on 4 vCPUs (AMD EPYC).", "Together these used 19 vCPU-hours."]}}